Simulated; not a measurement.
{"formula": "ScAu2", "space_group": "I4/mmm", "property": "surface energy and work function", "of": {"face": "(1 0 1)", "termination": "Au, with Sc at 1.11 Å beneath it as cut"}, "method": {"name": "r²SCAN on a slab", "program": "dft", "known_error": "In our r²SCAN tests, work functions were 0.2 eV too low on average and up to 0.7 (37 faces of 16 crystals), and five elements' mean surface energies within 21% of measurement; compounds' are untested."}, "notes": ["The surface stress is rough: in our test on one face of a metal, it went from 0.8 to 1.9 N/m with the mesh and the thickness.", "The slab is bare and stoichiometric. A learned potential (PET-OMat) chose its cut and starting positions, from which r²SCAN relaxed it. A reconstruction may have been missed, and no other thickness was tried.", "The values leave out spin–orbit coupling."], "values": {"surface_energy_J_per_m2": 1.7, "work_function_eV": 4.66, "tensile_surface_stress_averaged_over_directions_N_per_m": 0.7, "outer_atoms_move_out_from_slab_middle_A": {"Au": -0.07}}, "structure": {"cell": {"a": 3.542, "c": 8.757}, "sites": [["Sc", "2a", 0, 0, 0], ["Au", "4e", 0, 0, 0.3368]], "relaxed_in": "r²SCAN", "starting_structure": "a calculated one from the Materials Project", "slab": {"atoms": 15, "thickness_A": 16.4, "surface_cell": {"a": 3.54, "b": 5.04, "gamma": 110.6}}}, "ground_state": {"method": "r²SCAN", "program": "dft", "energy_above_hull_meV_per_atom": 0, "magnetic_order": "none"}, "notes_on_the_results": {"notes": ["The cut breaks 23.9 Sc–Au (2.88 Å), 17.9 Au–Au (2.86 to 2.93 Å) and 6.0 Sc–Sc (3.54 Å) bonds per nm², for the two new faces together.", "Another cut of this face gives 1.68 J/m², as the mean of its two sides.", "Another cut of this face gives 1.65 J/m², as the mean of its two sides."]}, "run_times": {"this_property": ["The learned potential PET-OMat, first guess at the structure, which DFT may not use (3 atoms): 12 s on 4 vCPUs (AMD EPYC).", "The learned potential PET-OMat, screening and relaxations of candidate slabs, 3 runs (at most 112 atoms): from 31 s (1 face) to 71 s (12 faces) on 16 vCPUs (AMD EPYC), summing to 2.3 min.", "r²SCAN relaxation in a fixed cell, 5 runs (cell with vacuum): from 10 s (12 atoms, 121 k-points, 4 steps) to 2.4 min (30 atoms, 48 k-points, 6 steps) on 16 vCPUs (AMD EPYC), summing to 3.8 min.", "r²SCAN single point, 5 runs: from 17 s (18 atoms, 121 k-points, cell with vacuum) to 1.9 min (30 atoms, 88 k-points, cell with vacuum) on 16 vCPUs (AMD EPYC), summing to 3.8 min.", "r²SCAN single point, 4 runs: from 20 s (3 atoms, 3,146 k-points) to 32 s (3 atoms, 5,120 k-points) on 4 vCPUs (AMD EPYC), summing to 1.8 min.", "Together these used 2.8 vCPU-hours.", "These runs were for 5 cuts of its faces together."]}}